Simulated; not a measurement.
{"formula": "LaYSb", "space_group": "P4/nmm", "property": "a calculation that gave no result", "of": {"calculation": "the spins' linear response", "settings": {"transition": "Curie", "functional": "r2SCAN"}}, "method": {"name": "the spins' linear response, for the crystal as relaxed in r²SCAN+rVV10", "program": "dft"}, "caution": "The crystal's structure or ground state is in some doubt; see the notes after the results.", "structure": {"origin_choice": 2, "cell": {"a": 4.583, "c": 8.878}, "sites": [["La", "2c", 0.25, 0.25, 0.3559], ["Y", "2a", 0.75, 0.25, 0], ["Sb", "2c", 0.25, 0.25, 0.7392]], "relaxed_in": "r²SCAN+rVV10", "starting_structure": "a calculated one from the Alexandria database"}, "ground_state": {"method": "r²SCAN+rVV10", "program": "dft", "energy_above_hull_meV_per_atom": 4, "magnetic_order": "ferrimagnetic", "kind_of_order_is_decided_in_this_method": false}, "notes_on_the_results": {"notes": ["The calculation in r²SCAN gave no ordering temperature. The response couldn't be completed, as happens where a moment dies on the finer mesh or the state is unstable, so there are no values.", "The remaining notes are on the crystal's structure and ground state.", "The magnetic order is undecided, since the lowest states are too close to rank with confidence. DFT often gives a metal weak moments that the real one lacks, so this one's may not be real."]}, "run_times": {"this_calculation": ["r²SCAN single point (6 atoms, 72 k-points, spin-polarised, light settings): 7 s on 4 vCPUs (AMD EPYC).", "r²SCAN single point with exchange couplings, stopped by an error (6 atoms, 486 k-points, spin-polarised): 46 s on 16 vCPUs (Intel Xeon).", "Together these used 13 vCPU-minutes."]}}